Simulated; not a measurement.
{"material": "amorphous SiO₂/largely crystalline HfO₂ with an oxide layer of 75% Al and 25% Y", "family": "dipole layers between amorphous silica and largely crystalline hafnia", "design": {"dopant": "Al", "codopant": "Y", "share": 25}, "added_cations_1e14_per_cm2": {"Al": 5.44, "Y": 1.81}, "method": "Learned potentials made this structure. NEP89 quenched the two films, and PET-MAD relaxed them, and then, with every mass set to 25 u, melted the middle of the stack at 5000 K, held it at 3200 K for 4.5 ps, cooled it to 1400 K in 9 ps and then to 100 K, and relaxed it. r²SCAN at 500 eV (PAW, Γ point, dipole correction) then relaxed it for up to 12 steps, towards 0.12 eV/Å. Atoms tagged 0 stayed where the potentials put them, and those tagged 2 moved as one body. The undoped stacks' and crystalline oxides' values were calculated beforehand in the DFT code, with the same PAW files. A threshold shift is the vacuum step of a blank, which is the same stack with a layer of HfO₂, less this stack's.", "check_against_measurements": "This method missed its check: for six elements, differences between mean shifts were 0.32 V off, where 0.25 was allowed and predicting no change gives 0.44. That supports a large change's direction, and not its size. The other quantities are unchecked. Measured with Al alone, in other stacks: +40 mV for each 10¹⁴/cm² (Suarez-Segovia et al., IEEE Electron Device Letters), and +0.12 V for 0.56 nm of its oxide (Zheng et al., IEEE Transactions on Electron Devices, 2022). Measured with Y alone, in other stacks: −0.14 V for 0.1 nm of its oxide, and −0.22 V for 0.7 nm (Zheng et al., IEEE Transactions on Electron Devices, 2022).", "limits": "There is no silicon channel, gate metal or fixed charge, and the layer was put at the interface by hand. The potentials have no explicit long-range electrostatics. PET-MAD's energies favour large dipoles more than r²SCAN's do, so it probably exaggerates differences between layers. The slab's free faces can set its gap. The melt's height is fixed by an assumed volume for each oxide, which the added thickness mostly repeats.", "note": "This is one small glass. Its step scatters from glass to glass by 0.6 to 1.2 V, depending on the layer, so only the mean of many is a prediction. A state's shares are as the DFT code divides it among the atoms, and another division would give other shares.", "zero_of_the_shifts": "The blank only adds HfO₂ to HfO₂, which should shift nothing, yet its vacuum step lies 0.26 ± 0.05 V from that of the stack with no layer, for an unknown cause. So the zero of these shifts is unsure by about that much, and those from the blank were mostly more negative than the measured ones. This layer's mean shift is negative from the blank and positive from the stack with no layer, so the calculation doesn't show which way it moves a threshold.", "threshold_shift_of_all_cells_V": {"mean": -0.074, "standard_error": 0.081, "cells": 128, "mean_from_the_stack_with_no_layer": 0.19}, "r2SCAN": {"vacuum_step_hafnia_less_silica_eV": -0.966, "slab_gap_eV": 4.248, "highest_filled_state_shares": {"Si": 0.0, "O": 0.95, "Hf": 0.05, "Al": 0.0, "Y": 0.0}, "lowest_empty_state_shares": {"Si": 0.01, "O": 0.48, "Hf": 0.48, "Al": 0.02, "Y": 0.01}, "threshold_shift_V": -0.635, "largest_force_left_eV_per_angstrom": 0.093, "dopants": {"Al": {"effective_coordination_number": 4.14, "oxygen_bond_angstrom": 1.785, "share_of_its_oxygens_on_Si": 0.33, "share_of_its_oxygens_on_Hf": 0.71}, "Y": {"effective_coordination_number": 5.1, "oxygen_bond_angstrom": 2.229, "share_of_its_oxygens_on_Si": 0.75, "share_of_its_oxygens_on_Hf": 0.33}}, "Si_O_Si_bridges": 42, "oxygens_on_one_Si": 12, "O_O_bonds": 0}, "structure_from_the_learned_potentials": {"cell_angstrom": [10.5, 10.5, 28.0], "elements": "Si Si Si Si O Si O O O O O O O O Si O Si O O O O Si Si O Si O Si Si O Si O Si O O Si O O Si Si O Si O O O Si O Si O O O O O O O O Si O O O Si O O O O O O Si O O O Si O O O O Hf Hf Hf O O Hf O Hf O Hf O O Hf O O Hf Hf O O Hf Hf O O Hf Hf O O O O Hf O O Hf O Hf O O Hf O O O O O O O Hf O O O O Hf Hf O O O O O Hf Hf O O O O O O O O Hf Hf O Al Al Y O Al O O O O Y O O O Al Al O O Al O", "tags": "10110101010010101001100110010000001010010001110011011111001011010101111012222222211112211112212111111122111221212121221211121121221112221212222211111111111111111111", "positions_angstrom": [[10.395, 1.589, 13.361], [0.029, 0.477, 6.001], [5.881, 2.18, 11.69], [1.416, 1.226, 9.716], [0.359, 4.674, 5.362], [9.576, 2.76, 10.758], [9.82, 3.483, 7.384], [9.6, 1.585, 11.891], [0.684, 6.24, 7.572], [6.97, 1.122, 11.103], [0.181, 1.954, 5.35], [3.672, 9.9, 7.653], [10.246, 7.724, 9.713], [10.15, 7.222, 5.373], [4.503, 3.888, 9.339], [7.643, 7.976, 5.451], [10.285, 6.302, 8.928], [6.54, 6.491, 7.249], [8.519, 3.264, 5.081], [5.762, 10.441, 9.15], [0.866, 8.108, 18.659], [5.299, 6.483, 8.261], [2.772, 0.63, 7.052], [3.595, 5.938, 14.912], [7.011, 10.311, 10.187], [7.267, 3.893, 7.303], [9.726, 9.904, 8.522], [0.305, 4.401, 12.89], [4.418, 3.445, 7.752], [9.18, 8.419, 5.877], [9.658, 9.838, 5.202], [4.358, 3.107, 6.182], [4.987, 6.878, 5.17], [2.139, 1.494, 8.28], [2.084, 5.294, 10.675], [1.559, 10.446, 6.21], [9.572, 0.027, 16.959], [0.732, 6.16, 5.942], [6.57, 6.749, 5.66], [5.232, 7.962, 8.84], [3.713, 6.039, 5.833], [9.44, 8.628, 7.496], [3.912, 6.239, 7.437], [5.126, 2.799, 10.366], [4.548, 9.405, 8.928], [2.99, 6.655, 10.664], [8.556, 4.02, 8.258], [9.779, 0.637, 7.446], [4.96, 1.323, 12.804], [9.294, 9.029, 12.088], [2.232, 6.563, 5.44], [0.356, 2.431, 9.836], [5.386, 5.278, 9.349], [6.825, 8.987, 11.082], [8.425, 3.157, 9.656], [7.878, 8.248, 12.1], [7.074, 5.351, 5.01], [8.817, 5.601, 8.581], [9.665, 4.111, 11.705], [9.993, 3.36, 5.773], [0.692, 5.36, 9.889], [2.323, 1.089, 10.986], [3.708, 4.437, 5.485], [0.491, 10.19, 9.606], [3.584, 1.677, 6.093], [3.024, 4.187, 9.974], [7.146, 3.866, 5.679], [5.096, 3.069, 15.269], [3.594, 9.246, 10.232], [8.428, 10.176, 9.424], [3.11, 8.115, 11.293], [5.812, 2.971, 5.448], [7.933, 2.973, 19.284], [0.659, 6.731, 22.937], [7.662, 6.731, 22.93], [4.162, 0.112, 21.459], [5.911, 2.777, 22.56], [7.662, 0.114, 21.461], [5.912, 4.247, 21.167], [9.414, 6.776, 20.974], [9.411, 2.776, 22.566], [7.886, 2.073, 17.07], [5.459, 1.192, 14.883], [7.615, 0.272, 19.304], [4.029, 9.391, 16.643], [5.913, 6.775, 20.974], [9.412, 4.248, 21.176], [5.352, 5.029, 15.159], [4.061, 8.122, 18.342], [4.195, 5.613, 19.405], [0.775, 9.522, 17.39], [7.662, 5.362, 21.457], [7.658, 3.924, 22.987], [0.943, 5.454, 19.309], [0.662, 5.364, 21.462], [7.456, 4.147, 17.729], [7.482, 4.99, 15.412], [8.041, 6.716, 11.739], [0.888, 4.451, 17.669], [2.277, 1.518, 18.852], [0.725, 5.739, 15.977], [9.315, 1.796, 14.524], [2.408, 1.528, 20.977], [2.41, 9.5, 21.176], [9.191, 1.498, 18.806], [0.609, 0.255, 19.233], [2.789, 3.29, 18.039], [0.66, 0.114, 21.463], [5.913, 1.524, 20.977], [5.883, 6.909, 18.772], [2.408, 6.779, 20.979], [5.268, 8.225, 15.362], [4.162, 5.363, 21.458], [3.869, 0.038, 14.868], [4.163, 6.729, 22.932], [2.736, 5.685, 17.405], [9.411, 9.499, 21.171], [4.162, 3.922, 22.985], [4.136, 0.694, 19.345], [5.912, 9.497, 21.17], [5.97, 1.379, 18.763], [8.898, 7.422, 15.675], [7.356, 5.61, 19.136], [0.661, 1.482, 22.938], [9.372, 4.663, 17.169], [7.337, 8.566, 15.725], [2.411, 2.776, 22.563], [2.185, 8.295, 16.217], [7.66, 9.173, 22.987], [0.658, 9.174, 22.988], [2.423, 0.15, 17.33], [5.484, 5.486, 17.192], [2.428, 6.983, 18.973], [2.41, 8.027, 22.564], [4.162, 9.171, 22.986], [0.662, 3.924, 22.99], [5.319, 0.456, 16.971], [7.662, 1.482, 22.936], [5.782, 6.007, 13.469], [4.161, 1.48, 22.932], [2.412, 4.249, 21.174], [9.411, 1.528, 20.98], [5.912, 8.025, 22.56], [9.41, 8.026, 22.56], [0.396, 2.565, 18.258], [4.159, 4.444, 18.052], [2.291, 6.524, 15.855], [7.754, 5.034, 12.94], [4.048, 8.341, 12.612], [9.383, 5.704, 15.639], [7.016, 8.372, 13.545], [0.901, 0.377, 13.578], [9.831, 5.188, 13.923], [0.814, 2.97, 13.417], [2.853, 0.119, 12.81], [1.61, 5.111, 12.237], [6.639, 3.284, 12.545], [1.678, 8.706, 11.793], [5.321, 7.688, 13.63], [8.602, 1.042, 15.854], [6.767, 8.213, 17.592], [7.261, 0.08, 15.202], [0.12, 8.838, 11.008], [5.501, 3.233, 18.226]]}, "structure_after_r2SCAN": {"cell_angstrom": [10.5, 10.5, 28.0], "elements": "Si Si Si Si O Si O O O O O O O O Si O Si O O O O Si Si O Si O Si Si O Si O Si O O Si O O Si Si O Si O O O Si O Si O O O O O O O O Si O O O Si O O O O O O Si O O O Si O O O O Hf Hf Hf O O Hf O Hf O Hf O O Hf O O Hf Hf O O Hf Hf O O Hf Hf O O O O Hf O O Hf O Hf O O Hf O O O O O O O Hf O O O O Hf Hf O O O O O Hf Hf O O O O O O O O Hf Hf O Al Al Y O Al O O O O Y O O O Al Al O O Al O", "tags": "10110101010010101001100110010000001010010001110011011111001011010101111012222222211112211112212111111122111221212121221211121121221112221212222211111111111111111111", "positions_angstrom": [[10.38, 1.646, 13.311], [0.029, 0.477, 6.001], [5.855, 2.183, 11.64], [1.388, 1.241, 9.697], [0.359, 4.674, 5.362], [9.554, 2.757, 10.714], [9.82, 3.483, 7.384], [9.593, 1.589, 11.842], [0.684, 6.24, 7.572], [6.958, 1.135, 11.068], [0.181, 1.954, 5.35], [3.672, 9.9, 7.653], [10.247, 7.742, 9.686], [10.15, 7.222, 5.373], [4.492, 3.903, 9.325], [7.643, 7.976, 5.451], [10.279, 6.31, 8.92], [6.54, 6.491, 7.249], [8.519, 3.264, 5.081], [5.765, 10.452, 9.103], [0.794, 8.216, 18.45], [5.299, 6.483, 8.261], [2.772, 0.63, 7.052], [3.531, 6.056, 14.702], [7.002, 10.327, 10.152], [7.267, 3.893, 7.303], [9.726, 9.904, 8.522], [0.271, 4.448, 12.812], [4.418, 3.445, 7.752], [9.18, 8.419, 5.877], [9.658, 9.838, 5.202], [4.358, 3.107, 6.182], [4.987, 6.878, 5.17], [2.139, 1.494, 8.28], [2.083, 5.333, 10.648], [1.559, 10.446, 6.21], [9.432, 0.082, 16.758], [0.732, 6.16, 5.942], [6.57, 6.749, 5.66], [5.217, 7.959, 8.849], [3.713, 6.039, 5.833], [9.44, 8.628, 7.496], [3.912, 6.239, 7.437], [5.109, 2.791, 10.316], [4.551, 9.412, 8.917], [2.969, 6.703, 10.609], [8.556, 4.02, 8.258], [9.779, 0.637, 7.446], [4.894, 1.336, 12.696], [9.272, 9.067, 12.045], [2.232, 6.563, 5.44], [0.319, 2.437, 9.774], [5.391, 5.282, 9.349], [6.8, 8.997, 11.026], [8.386, 3.143, 9.632], [7.872, 8.261, 12.027], [7.074, 5.351, 5.01], [8.817, 5.601, 8.581], [9.651, 4.123, 11.624], [9.993, 3.36, 5.773], [0.69, 5.367, 9.866], [2.281, 1.153, 10.973], [3.708, 4.437, 5.485], [0.489, 10.202, 9.595], [3.584, 1.677, 6.093], [3.022, 4.218, 9.964], [7.146, 3.866, 5.679], [4.965, 3.161, 15.117], [3.561, 9.293, 10.195], [8.427, 10.199, 9.408], [3.084, 8.156, 11.252], [5.812, 2.971, 5.448], [7.826, 3.065, 19.076], [0.561, 6.84, 22.716], [7.564, 6.84, 22.708], [4.064, 0.221, 21.238], [5.813, 2.886, 22.338], [7.563, 0.223, 21.24], [5.813, 4.356, 20.946], [9.316, 6.885, 20.753], [9.312, 2.885, 22.345], [7.745, 2.164, 16.871], [5.386, 1.288, 14.775], [7.529, 0.377, 19.098], [3.956, 9.477, 16.502], [5.814, 6.884, 20.753], [9.314, 4.357, 20.954], [5.259, 5.106, 14.964], [3.984, 8.211, 18.184], [4.098, 5.695, 19.189], [0.67, 9.607, 17.174], [7.564, 5.471, 21.235], [7.559, 4.033, 22.766], [0.854, 5.549, 19.086], [0.564, 5.473, 21.241], [7.366, 4.261, 17.527], [7.402, 5.092, 15.24], [8.077, 6.746, 11.621], [0.819, 4.533, 17.46], [2.181, 1.605, 18.631], [0.652, 5.846, 15.797], [9.29, 1.94, 14.439], [2.31, 1.637, 20.756], [2.312, 9.609, 20.954], [9.104, 1.601, 18.607], [0.509, 0.349, 19.009], [2.704, 3.374, 17.825], [0.561, 0.223, 21.241], [5.815, 1.634, 20.755], [5.786, 7.003, 18.582], [2.31, 6.888, 20.757], [5.234, 8.303, 15.237], [4.063, 5.472, 21.237], [3.809, 0.114, 14.748], [4.065, 6.838, 22.711], [2.665, 5.766, 17.187], [9.312, 9.608, 20.949], [4.064, 4.031, 22.764], [4.046, 0.799, 19.128], [5.814, 9.606, 20.949], [5.899, 1.507, 18.572], [8.855, 7.52, 15.568], [7.27, 5.708, 18.932], [0.563, 1.591, 22.716], [9.296, 4.732, 16.977], [7.307, 8.68, 15.606], [2.313, 2.885, 22.341], [2.13, 8.376, 16.028], [7.562, 9.282, 22.766], [0.56, 9.283, 22.766], [2.327, 0.228, 17.127], [5.394, 5.596, 16.98], [2.334, 7.068, 18.755], [2.312, 8.136, 22.342], [4.064, 9.28, 22.765], [0.563, 4.034, 22.768], [5.26, 0.542, 16.805], [7.563, 1.591, 22.715], [5.727, 6.059, 13.273], [4.062, 1.589, 22.71], [2.313, 4.358, 20.952], [9.313, 1.636, 20.759], [5.814, 8.134, 22.338], [9.312, 8.135, 22.339], [0.312, 2.651, 18.044], [4.066, 4.538, 17.827], [2.218, 6.618, 15.648], [7.702, 5.07, 12.819], [4.024, 8.411, 12.551], [9.315, 5.801, 15.492], [7.014, 8.366, 13.459], [0.855, 0.421, 13.577], [9.767, 5.245, 13.799], [0.809, 3.02, 13.322], [2.802, 0.142, 12.763], [1.588, 5.176, 12.202], [6.599, 3.281, 12.517], [1.65, 8.726, 11.767], [5.3, 7.736, 13.531], [8.489, 1.133, 15.681], [6.696, 8.318, 17.448], [7.177, 0.18, 14.988], [0.102, 8.852, 10.984], [5.409, 3.35, 18.025]]}, "run_times": ["melt and quench of 2 cells with the learned potential PET-MAD, 64 runs (164 atoms): 2,008 to 5,995 s each on 4 vCPUs (AMD EPYC, Intel Xeon).", "r²SCAN relaxation, 128 runs (164 atoms): 88 to 833 s each on 16 vCPUs (AMD EPYC, Intel Xeon).", "HSE06 single point, 4 runs (164 atoms): 411 to 614 s each on 16 vCPUs (AMD EPYC)."]}